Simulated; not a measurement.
{"material": "amorphous Fe₆₂B₂₆Mo₁₂", "nominal_atomic_percent": {"B": 26.0, "Fe": 62.0, "Mo": 12.0}, "how_its_cells_were_made": "The learned potential PET-OMat-S 1.0 cooled 4 melts of about 100 atoms (starting temperature 2700 to 3400 K) at 75 to 94 K/ps, with its pressure corrected to DFT's, to 45% of their starting temperature, and then to 300 K in a few ps. VASP, in r²SCAN at one k-point, with collinear spin from a ferromagnetic start, then relaxed each glass's atoms and volume at 0 K. So fast a quench leaves more disorder than a real glass has, and the composition may really crystallise or unmix.", "cell": "Number 1 of 4. One cell's values scatter about the glass's.", "atoms_in_the_cell": {"B": 26, "Fe": 62, "Mo": 12}, "structure": {"method": "A learned potential's quench, relaxed in r²SCAN by VASP.", "cubic_cell_side_angstrom": 10.234, "positions_angstrom": {"B": [[0.43, 7.44, 5.0], [4.89, 5.54, 3.95], [6.17, 9.96, 0.01], [7.14, 2.9, 6.27], [8.5, 1.76, 5.71], [2.16, 9.02, 9.62], [0.06, 6.37, 1.91], [7.71, 3.59, 1.53], [3.18, 2.62, 9.05], [8.78, 6.32, 2.71], [6.77, 9.22, 7.21], [7.21, 7.28, 9.62], [9.05, 5.62, 6.99], [1.67, 2.6, 3.21], [1.44, 0.78, 3.19], [9.68, 0.49, 8.15], [9.02, 0.29, 0.77], [3.03, 7.72, 2.25], [2.37, 10.12, 6.08], [5.57, 5.39, 7.17], [2.05, 3.48, 1.77], [9.96, 7.91, 9.3], [9.33, 1.3, 9.66], [1.37, 5.19, 8.5], [6.7, 8.78, 3.19], [1.66, 4.41, 3.24]], "Fe": [[1.06, 9.58, 7.65], [3.42, 9.2, 8.09], [0.18, 5.61, 3.88], [1.21, 7.69, 0.7], [3.04, 5.64, 9.57], [6.33, 7.89, 1.09], [5.64, 5.92, 9.35], [9.97, 2.02, 4.01], [7.34, 10.01, 1.75], [6.46, 0.92, 6.11], [3.64, 3.85, 3.29], [8.25, 2.04, 7.89], [5.28, 6.77, 5.58], [2.2, 8.02, 6.09], [4.8, 9.12, 6.21], [9.96, 9.93, 2.49], [0.47, 9.7, 4.96], [8.75, 6.38, 8.83], [6.02, 4.21, 2.7], [3.91, 4.7, 5.95], [2.32, 3.63, 7.46], [7.31, 1.55, 10.18], [9.0, 3.49, 10.04], [3.65, 7.79, 0.04], [5.55, 8.41, 8.88], [1.54, 7.33, 8.5], [8.57, 1.91, 2.11], [6.83, 6.61, 3.3], [10.09, 4.15, 1.87], [9.99, 4.01, 7.98], [7.47, 4.51, 7.73], [7.68, 5.65, 0.94], [1.6, 3.75, 5.14], [9.61, 7.86, 6.84], [8.67, 10.0, 6.51], [6.46, 4.67, 5.3], [5.92, 1.95, 2.09], [3.89, 6.72, 7.57], [3.35, 1.55, 2.31], [8.93, 8.18, 3.81], [1.62, 3.74, 9.98], [9.07, 3.85, 5.71], [2.64, 0.73, 9.87], [8.1, 0.22, 4.1], [0.86, 1.94, 8.78], [7.0, 8.51, 5.26], [2.07, 9.69, 1.54], [4.83, 1.49, 10.12], [2.08, 5.66, 1.67], [8.95, 7.84, 1.04], [6.99, 7.04, 7.3], [8.3, 4.45, 3.41], [2.57, 1.58, 4.82], [4.88, 2.63, 4.97], [8.49, 6.32, 5.2], [1.03, 7.94, 3.08], [0.33, 9.77, 9.93], [6.41, 3.76, 10.16], [0.19, 5.68, 10.14], [4.88, 7.88, 3.58], [7.26, 2.49, 4.17], [5.85, 0.48, 8.29]], "Mo": [[5.34, 3.16, 7.78], [2.97, 9.42, 3.95], [0.94, 5.78, 6.41], [4.61, 9.63, 1.61], [5.41, 0.29, 3.91], [2.77, 6.32, 4.15], [3.57, 1.35, 7.29], [4.62, 6.09, 1.72], [0.49, 1.67, 6.44], [0.7, 1.71, 1.23], [8.1, 9.34, 9.13], [4.04, 3.67, 0.65]]}}, "density": {"method": "The volume that VASP's r²SCAN gave after the learned potential's quench.", "known_error": "Against 31 measured amorphous metals it was 3% high on average, and its root-mean-square error in a change was 9%.", "g_per_cm3": 7.58}}